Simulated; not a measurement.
{"formula": "Ba3CeScS6", "space_group": "R-3c", "property": "magnetic ordering temperature, exchange couplings and magnons", "method": {"name": "r²SCAN+rVV10 fit to collinear orders' energies, with a classical Monte Carlo", "program": "The DFT code and UppASD 6.0.2", "known_error": "Our tests had too few crystals with such spins to give its error."}, "notes": ["These values belong to the calculated collinear order, which may well not be the real one, and another order would have others.", "The Curie–Weiss temperature is much rougher than an ordering temperature, and can have the wrong sign where couplings compete.", "With the same couplings, quantum spins S would have mean-field and Curie–Weiss temperatures (S + 1)/S times as large as these classical ones.", "The remaining notes are on the crystal's structure and ground state.", "r²SCAN leaves the 4f electron of trivalent Ce at the Fermi level, which can make an insulator a metal. A partly filled 4f shell has several states in r²SCAN, and a calculation can end in one that is up to 0.1 eV per atom above the lowest.", "Beside the open 4f shell of trivalent Ce, Eu or Yb, the gap in r²SCAN+rVV10 usually opens at the 4f levels, and was 4 to 8 times too narrow in our tests on five oxides.", "r²SCAN+rVV10 can choose the wrong magnetic order, or give one to a crystal that really has none."], "caution": "Some of these results are doubtful; see the notes after them.", "structure": {"cell": {"a": 12.092, "c": 14.082}, "sites": [["Ba", "18e", 0.3754, 0, 0.25], ["Ce", "6a", 0, 0, 0.25], ["Sc", "6b", 0, 0, 0], ["S", "36f", 0.0242, 0.1821, 0.3885]], "relaxed_in": "r²SCAN+rVV10", "starting_structure": "a guess, made by putting other elements into another crystal's structure, and relaxing or resizing it with learned potentials"}, "values": {"neel_temperature_K": null}, "ground_state": {"method": "r²SCAN+rVV10", "program": "dft", "energy_above_hull_meV_per_atom": 0, "magnetic_order": "antiferromagnetic"}, "notes_on_the_results": {"notes": ["Those differ slightly, which adds to the error of any difference between the runs, and can by itself fail a check.", "The fit is too poor for any of the figures below to be given as a value. Such a misfit comes from couplings of more than two spins, from orbitals that are filled differently in different orders, or from longer couplings than could be fitted.", "The couplings are from the energies of collinear orders, with the relaxed crystal held. 10 runs were made, in cells of up to 44 atoms, of which 1 is left out, for moments that changed their sizes or directions. The k-meshes have 16 to 32 points.", "They are fitted to E = −Σ J e·e over pairs of unit vectors, so a positive J favours parallel spins. There are 3 couplings, out to 8.4 Å, which take in those of longer bonds. Of the couplings, 2 are too small to tell from none, and taken as none. The fit misses the energies by 62 meV per spin, where those energies span 130 meV per spin. The spins are Ce 1.0 μB, by the orders' net moments. Spin–orbit coupling is left out, and the functional describes the f moments of Ce badly, so what follows may be far from the truth.", "The chief couplings in meV, each with the first atom's number of such neighbours and how their spins lie: Ce–Ce −14.2 (6 at 7.37 Å, half opposed).", "All of one atom's couplings add up to: Ce 0.00 meV. In such a sum each counts as positive where it favours this order. In the model, parallel spins lie 43 meV per spin above this order, with the structure held.", "Cooled in UppASD, the model ends in another collinear order, 43 meV per spin below this order. In that state the Ce–Ce pairs at 7.37 Å that are parallel in this order have a mean cosine of −1.00. The gain is under twice what the fit misses its own energies by, so it doesn't show which state is really lower.", "In a classical Monte Carlo (UppASD) the cooled state orders at 238 K, against 330 K in mean field. That state isn't the collinear order that was calculated. The Curie–Weiss temperature is −330 K for these classical spins."]}, "run_times": {"this_property": ["r²SCAN+rVV10 single point, 2 runs (44 atoms, 16 k-points, spin-polarised): 40 to 57 s each on 16 vCPUs.", "r²SCAN+rVV10 single point, 8 runs (spin-polarised): from 55 s to 14 min (both of those: 44 atoms, 16 k-points) on 16 vCPUs, summing to 36 min.", "UppASD, classical Heisenberg Monte Carlo temperature scan with the model's ground state (4 spins and 12 couplings per cell, supercells of some thousands of spins): 27 s on 16 vCPUs (AMD EPYC).", "Together these used 10 vCPU-hours."]}}